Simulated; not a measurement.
{"formula": "Sr6RhZn", "space_group": "Amm2", "property": "Bader charges", "method": {"name": "r²SCAN, with Bader's analysis of the density", "program": "our DFT code", "known_error": "In our tests on over 100 crystals, our DFT code's and VASP's mean charges of an element differed by 0.01 e in the median, and by about 0.3 e at most, in perchlorates, where our DFT code's match a calculation with all the electrons."}, "notes": ["Sites are numbered by element in the order of the structure's list, and are given only where an element's atoms differ by 0.05 e or more.", "A Bader charge is not an oxidation state: in a salt it's usually smaller, and in an alloy it also counts how the atoms share the space.", "Our own script averages the atoms' charges, and gives any maximum of the density on a bond between two like atoms of a non-metal or metalloid to those atoms.", "Electrons between the atoms, as in an electride, count as an atom's unless the density has a maximum there."], "caution": "The crystal's structure or ground state is in some doubt; see the notes after the results.", "structure": {"cell": {"a": 4.268, "b": 11.763, "c": 14.113}, "sites": [["Sr", "2a", 0, 0, 0], ["Sr", "2b", 0.5, 0, 0.2525], ["Sr", "4d", 0, 0.1921, 0.7613], ["Sr", "4e", 0.5, 0.1663, 0.5187], ["Rh", "2a", 0, 0, 0.6187], ["Zn", "2b", 0.5, 0, 0.7072]], "relaxed_in": "r²SCAN", "starting_structure": "a calculated one from the Alexandria database"}, "values": {"mean_charges_e": {"Sr": 0.46, "Rh": -1.92, "Zn": -0.85}, "charges_of_unlike_sites_e": {"Sr1": -0.19, "Sr2": -0.71, "Sr3": 0.82, "Sr4": 1.01}, "mean_basin_volumes_Å3": {"Sr": 46.3, "Rh": 42.0, "Zn": 34.7}}, "ground_state": {"method": "r²SCAN", "program": "our DFT code", "energy_above_hull_meV_per_atom": 73, "magnetic_order": "none"}, "notes_on_the_results": {"notes": ["The remaining notes are on the crystal's structure and ground state.", "The crystal's relaxation moved far from the starting structure."]}, "run_times": {"this_property": ["Our DFT code, r²SCAN single point with Bader charges (8 atoms, 288 k-points): 85 s on 4 vCPUs (Intel Xeon)."]}}